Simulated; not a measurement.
{"formula": "CoNi5Rh4", "space_group": "C2/m", "property": "Bader charges", "method": {"name": "r²SCAN, with Bader's analysis of the density", "program": "our DFT code", "known_error": "In our tests on over 100 crystals, our DFT code's and VASP's mean charges of an element differed by 0.01 e in the median, and by about 0.3 e at most, in perchlorates, where our DFT code's match a calculation with all the electrons."}, "notes": ["Sites are numbered by element in the order of the structure's list, and are given only where an element's atoms differ by 0.05 e or more.", "A Bader charge is not an oxidation state: in a salt it's usually smaller, and in an alloy it also counts how the atoms share the space.", "Our own script averages the atoms' charges, and gives any maximum of the density on a bond between two like atoms of a non-metal or metalloid to those atoms.", "Electrons between the atoms, as in an electride, count as an atom's unless the density has a maximum there.", "The remaining notes are on the crystal's structure and ground state.", "r²SCAN puts the magnetic metals Cr, Fe and Co too low in energy beside many of their compounds, so one that has been made can seem unstable, most of all where that element is among its competing phases.", "r²SCAN can give a metal moments that are too large, or that the real one lacks, and can choose the wrong order."], "caution": "The crystal's structure or ground state is in some doubt; see the notes after the results.", "structure": {"cell": {"a": 13.204, "b": 3.661, "c": 5.142, "beta": 102.67}, "sites": [["Co", "2a", 0, 0, 0], ["Ni", "2c", 0, 0, 0.5], ["Ni", "4i", 0.2003, 0, 0.5969], ["Ni", "4i", 0.4002, 0, 0.2079], ["Rh", "4i", 0.1983, 0, 0.097], ["Rh", "4i", 0.4043, 0, 0.6998]], "relaxed_in": "r²SCAN", "starting_structure": "a calculated one from the Alexandria database"}, "values": {"mean_charges_e": {"Co": 0.39, "Ni": 0.13, "Rh": -0.26}, "charges_of_unlike_sites_e": {"Ni1": 0.08, "Ni2": 0.17, "Ni3": 0.11, "Rh1": -0.22, "Rh2": -0.3}, "mean_basin_volumes_Å3": {"Co": 10.3, "Ni": 10.6, "Rh": 14.5}}, "ground_state": {"method": "r²SCAN", "program": "our DFT code", "energy_above_hull_meV_per_atom": 21, "magnetic_order": "ferromagnetic"}, "notes_on_the_results": {"notes": ["The remaining notes are on the crystal's structure and ground state.", "The ground state leaves out spin–orbit coupling, which is strong on Rh, and can change or remove the moments, and with them the order and any gap."]}, "run_times": {"this_property": ["Our DFT code, r²SCAN single point with Bader charges (10 atoms, 768 k-points, spin-polarised): 1.9 min on 16 vCPUs (AMD EPYC)."]}}